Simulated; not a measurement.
{"material": "amorphous Si₇₉Ba₂₁ oxynitride with 61% N", "family": "silicate glasses and oxynitrides", "design": {"base": "Si", "second": "Ba", "second_percent": 21, "third": null, "third_percent": 0, "fourth": null, "fourth_percent": 0, "nitrogen": 61}, "nominal_atomic_percent": {"Ba": 8.85, "N": 35.28, "O": 22.56, "Si": 33.31}, "method": "The learned potential PET-MAD-S 1.6 cooled 6 melts of about 102 atoms (starting temperature 3900 to 4300 K) at 85 to 95 K/ps, with its pressure corrected to DFT's, to 45% of their starting temperature, and then to 300 K in a few ps. r²SCAN+rVV10 then relaxed each glass's atoms and volume at 0 K. Springs kept the hot anions from pairing. So fast a quench leaves more disorder than a real glass has, and the composition may really crystallise or unmix. VASP then calculated the cells in r²SCAN+rVV10 at one k-point, without spin. A cell counts as relaxed if no force is over 0.15 eV/Å. A learned potential proposes how the ions follow a strain or a field, and directions in which it slides are pinned. That can leave one cell's modulus a fifth too high. The moduli are Voigt's averages, an upper bound. Neighbours are counted within 1.32 times the cation's usual distance to its three nearest anions, and their means are over the cations. The mean bond length averages each kind of bond's median. The formation energy is from the elements' crystals and molecules, whose runs had their own cutoff and k-meshes, with no correction. The electrons' responses are plain r²SCAN's. The spectrum is of independent electrons on a finer mesh, with the empty bands raised by HSE06's shift. Tauc's line is fitted where α is 30,000 to 200,000 per cm, and no gap is given where it ends well below the cells' lowest transitions. The index is at 633 nm, from ε∞ in a finite field, with that spectrum's dispersion.", "check_against_measurements": {"summary": "Against measurements on dense films and bulk glasses of oxides and oxynitrides, this method's mean error, and its root-mean-square error in a change, were: density 1% low and 5% (45 cases); Young's modulus 18% low and 21% (29 cases); index 1% high and 3% (34 cases); dielectric constant κ 3% low and 37% (76 cases); Tauc gap 13% low and 23% (31 cases, and 1 with no value). Over amorphous materials of all sorts, they were 1% high and 2% for 50 bond lengths, and 1% high and 13% for 53 coordination numbers. No formation energy or thermal conductivity was compared.", "properties": {"density": {"bar": "met", "least_change_taken_as_resolved": "12%"}, "Young's modulus": {"bar": "missed, with an error in a change of 21% (23% among films), against a bar of 11% and 64% for predicting no change", "least_change_taken_as_resolved": "26%"}, "refractive index": {"bar": "missed, with an error in a change of 4.1% among films, against a bar of 3.5% and 19% for predicting no change", "least_change_taken_as_resolved": "7%"}, "dielectric constant κ": {"bar": "missed, with an error in a change of 37% (45% among films), against a bar of 15% and 90% for predicting no change", "least_change_taken_as_resolved": "45%"}, "Tauc gap": {"bar": "missed, with an error in a change of 23%, against a bar of 9% and 39% for predicting no change", "least_change_taken_as_resolved": "26%"}, "mean bond length": {"bar": "missed, with an error in a change of 2.7% among films, against a bar of 2% and 22% for predicting no change", "least_change_taken_as_resolved": "4%"}, "mean coordination number": {"bar": "missed, with an error in a change of 13% (15% among films), against a bar of 10% and 69% for predicting no change", "least_change_taken_as_resolved": "17%"}}}, "density_g_per_cm3": {"mean": 3.554, "standard_error": 0.027, "cells": 6}, "youngs_modulus_gpa": {"mean": 113.618, "standard_error": 2.407, "cells": 6}, "refractive_index": {"mean": 1.857, "standard_error": 0.013, "cells": 4}, "static_dielectric_constant": {"mean": 9.335, "standard_error": 0.297, "cells": 4}, "tauc_gap_ev": {"mean": 4.482, "standard_error": 0.194, "cells": 4}, "mean_coordination": {"mean": 4.671, "standard_error": 0.042, "cells": 6}, "mean_bond_length_angstrom": {"mean": 2.09, "standard_error": 0.012, "cells": 6}, "formation_energy_ev_per_atom": {"mean": -1.854, "standard_error": 0.003, "cells": 6}, "reuss_lower_bound_on_youngs_modulus_gpa": 104.781, "neighbours": {"Ba": {"N": {"number": 4.037, "median_distance_angstrom": 2.922}, "O": {"number": 3.204, "median_distance_angstrom": 2.847}}, "N": {"Ba": {"number": 1.009, "median_distance_angstrom": 2.922}, "Si": {"number": 2.588, "median_distance_angstrom": 1.728}}, "O": {"Ba": {"number": 1.254, "median_distance_angstrom": 2.847}, "Si": {"number": 1.848, "median_distance_angstrom": 1.657}}, "Si": {"N": {"number": 2.74, "median_distance_angstrom": 1.728}, "O": {"number": 1.25, "median_distance_angstrom": 1.657}}}, "spectrum": {"note": "Near and below the gap it includes the defect states that so fast a quench leaves.", "photon_energy_ev": [3.5, 4.0, 4.5, 5.0, 5.5, 6.0, 6.5, 7.0, 7.5], "epsilon_2": [0.003, 0.015, 0.089, 0.192, 0.43, 0.84, 1.318, 1.769, 2.273]}, "notes_on_the_results": {"remarks": ["HSE06's highest filled and lowest empty levels at Γ, which may be a defect's, lie 4.15, 4.23, 4.07, 3.45 eV apart in the cells. It puts the six levels on each side of the gap 0.90 eV further apart, on average, than r²SCAN does.", "Tauc's line is fitted to the cells' mean r²SCAN spectrum of independent electrons, raised by that much, where α is 30,000 to 200,000 cm⁻¹. α first reaches 10,000 cm⁻¹ at 4.50 eV and 100,000 cm⁻¹ at 5.90 eV.", "The cells' own indices are 1.837, 1.851, 1.845, 1.893, and those cells' mean density is 3.554 g/cm³."]}, "run_times": ["melt and quench on the learned potential PET-MAD-S 1.6 (with VASP's single points, to correct its pressure), 6 runs (102 atoms): 3,739 to 6,638 s each on 4 vCPUs (AMD EPYC, Intel Xeon).", "r²SCAN+rVV10 relaxation in VASP, 6 runs (102 atoms): 322 to 3,564 s each on 16 vCPUs (AMD EPYC).", "r²SCAN response to a field in VASP, 4 runs (102 atoms): 1,332 to 1,877 s each on 16 vCPUs (AMD EPYC).", "r²SCAN+rVV10 force constants in VASP, 4 runs (102 atoms): 501 to 734 s each on 16 vCPUs (AMD EPYC).", "r²SCAN+rVV10 elastic constants in VASP, 6 runs (102 atoms): 734 to 1,350 s each on 16 vCPUs (AMD EPYC, Intel Xeon).", "HSE06 levels in VASP, 4 runs (102 atoms): 183 to 223 s each on 16 vCPUs (AMD EPYC).", "r²SCAN optical spectrum in VASP, 4 runs (102 atoms): 653 to 937 s each on 16 vCPUs (AMD EPYC)."]}